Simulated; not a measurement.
{"material": "amorphous SiO₂/largely crystalline HfO₂ with an oxide layer of 50% V and 50% Y", "family": "dipole layers between amorphous silica and largely crystalline hafnia", "design": {"dopant": "V", "codopant": "Y", "share": 50}, "added_cations_1e14_per_cm2": {"V": 3.63, "Y": 3.63}, "method": "Learned potentials made this structure. NEP89 quenched the two films, and PET-MAD relaxed them, and then, with every mass set to 25 u, melted the middle of the stack at 5000 K, held it at 3200 K for 4.5 ps, cooled it to 1400 K in 9 ps and then to 100 K, and relaxed it. r²SCAN at 500 eV (PAW, Γ point, dipole correction) then relaxed it for up to 12 steps, towards 0.12 eV/Å. Atoms tagged 0 stayed where the potentials put them, and those tagged 2 moved as one body. The undoped stacks' and crystalline oxides' values were calculated beforehand in the DFT code, with the same PAW files. A threshold shift is the vacuum step of a blank, which is the same stack with a layer of HfO₂, less this stack's.", "check_against_measurements": "This method missed its check: for six elements, differences between mean shifts were 0.32 V off, where 0.25 was allowed and predicting no change gives 0.44. That supports a large change's direction, and not its size. The other quantities are unchecked. No measured shift was compared for V. Measured with Y alone, in other stacks: −0.14 V for 0.1 nm of its oxide, and −0.22 V for 0.7 nm (Zheng et al., IEEE Transactions on Electron Devices, 2022).", "limits": "There is no silicon channel, gate metal or fixed charge, and the layer was put at the interface by hand. The potentials have no explicit long-range electrostatics. PET-MAD's energies favour large dipoles more than r²SCAN's do, so it probably exaggerates differences between layers. The slab's free faces can set its gap. The melt's height is fixed by an assumed volume for each oxide, which the added thickness mostly repeats.", "note": "This is one small glass. Its step scatters from glass to glass by 0.6 to 1.2 V, depending on the layer, so only the mean of many is a prediction. A state's shares are as the DFT code divides it among the atoms, and another division would give other shares.", "zero_of_the_shifts": "The blank only adds HfO₂ to HfO₂, which should shift nothing, yet its vacuum step lies 0.26 ± 0.05 V from that of the stack with no layer, for an unknown cause. So the zero of these shifts is unsure by about that much, and those from the blank were mostly more negative than the measured ones. This layer's mean shift is negative from the blank and positive from the stack with no layer, so the calculation doesn't show which way it moves a threshold.", "threshold_shift_of_all_cells_V": {"mean": -0.261, "standard_error": 0.068, "cells": 127, "mean_from_the_stack_with_no_layer": 0.007}, "r2SCAN": {"vacuum_step_hafnia_less_silica_eV": -1.64, "slab_gap_eV": 2.034, "highest_filled_state_shares": {"O": 0.92, "Si": 0.0, "Hf": 0.04, "V": 0.02, "Y": 0.02}, "lowest_empty_state_shares": {"O": 0.21, "Si": 0.0, "Hf": 0.02, "V": 0.76, "Y": 0.0}, "threshold_shift_V": -0.363, "largest_force_left_eV_per_angstrom": 0.108, "dopants": {"V": {"effective_coordination_number": 3.74, "oxygen_bond_angstrom": 1.705, "share_of_its_oxygens_on_Si": 0.38, "share_of_its_oxygens_on_Hf": 0.19}, "Y": {"effective_coordination_number": 4.75, "oxygen_bond_angstrom": 2.243, "share_of_its_oxygens_on_Si": 0.45, "share_of_its_oxygens_on_Hf": 0.35}}, "Si_O_Si_bridges": 41, "oxygens_on_one_Si": 14, "O_O_bonds": 0}, "structure_from_the_learned_potentials": {"cell_angstrom": [10.5, 10.5, 30.0], "elements": "O O Si O Si Si Si O O O O Si O O O O O O O Si O Si O Si O Si Si O O Si O Si O O O O O Si O O Si O Si Si O O Si O O O O Si Si O O O Si O Si O O O O O O O O Si O Si Si O Hf O O Hf O Hf O O Hf O Hf O O O O O Hf Hf O O Hf O O O O Hf O O Hf O O O O O O O Hf Hf O O O O Hf O Hf O Hf Hf O O Hf Hf Hf O O Hf O O Hf O Hf O O O O Hf O Hf O O O O V O O O Y O O O V O Y O O O O Y O O O V Y V O O", "tags": "011100011011011010010101011011011011110001000101111110110001100010011101221111111222212112211211212112111122122121222221122211212222211122112121111111111111111111111111", "positions_angstrom": [[1.367, 3.552, 9.091], [1.175, 4.827, 11.407], [6.818, 4.956, 9.641], [2.394, 6.932, 12.053], [2.68, 0.043, 7.296], [1.785, 3.06, 7.595], [7.221, 2.867, 5.98], [4.883, 7.207, 12.779], [9.661, 7.761, 11.055], [1.906, 1.447, 7.528], [6.703, 1.205, 10.519], [3.601, 7.99, 12.208], [5.672, 4.278, 8.683], [10.179, 4.086, 19.252], [7.562, 5.116, 15.605], [3.459, 10.0, 8.642], [3.414, 2.346, 14.037], [0.466, 3.497, 6.67], [2.461, 7.602, 8.622], [3.652, 2.94, 12.569], [6.526, 1.433, 5.579], [1.466, 9.383, 13.374], [8.234, 2.994, 7.332], [7.519, 10.338, 10.506], [9.153, 5.465, 6.602], [6.341, 7.835, 17.533], [6.034, 6.118, 12.403], [6.089, 9.77, 6.813], [5.158, 2.663, 11.968], [6.695, 2.512, 11.443], [8.081, 5.749, 8.921], [10.241, 9.224, 10.802], [10.289, 2.697, 11.101], [5.876, 3.805, 6.193], [2.514, 2.576, 11.402], [0.852, 9.636, 11.926], [6.123, 5.93, 10.794], [1.231, 3.341, 10.706], [10.291, 7.312, 7.915], [7.688, 7.738, 7.39], [4.943, 3.433, 7.504], [7.927, 2.286, 12.501], [8.811, 6.591, 7.723], [9.366, 3.856, 6.45], [3.839, 0.305, 6.148], [3.889, 8.581, 10.762], [5.399, 0.698, 6.545], [3.444, 4.585, 12.722], [9.768, 6.542, 15.307], [1.895, 6.959, 16.28], [3.073, 9.103, 13.262], [0.901, 6.791, 15.087], [8.459, 6.284, 16.296], [5.242, 8.067, 8.603], [7.298, 3.714, 10.538], [5.128, 6.714, 17.7], [3.756, 8.474, 9.174], [8.5, 3.417, 5.06], [6.584, 8.789, 7.98], [4.79, 4.316, 15.895], [0.764, 8.074, 14.059], [1.533, 9.385, 7.0], [3.312, 3.668, 7.293], [7.314, 9.8, 9.029], [6.003, 4.796, 13.32], [0.505, 9.265, 9.392], [5.182, 1.82, 7.735], [9.353, 3.094, 12.405], [7.323, 6.942, 13.004], [2.104, 5.441, 12.568], [1.046, 8.33, 8.178], [9.096, 10.389, 10.832], [8.493, 9.7, 23.405], [4.995, 0.635, 24.932], [5.125, 7.02, 20.741], [1.587, 0.117, 19.212], [1.54, 9.171, 21.115], [4.92, 5.561, 19.432], [8.501, 9.56, 21.277], [1.44, 4.178, 17.485], [10.251, 2.766, 20.824], [10.241, 5.567, 23.124], [1.489, 4.448, 23.409], [3.243, 0.312, 23.121], [3.242, 5.559, 23.114], [7.175, 7.654, 18.92], [10.243, 0.317, 23.113], [1.81, 9.882, 17.451], [1.542, 5.228, 19.276], [6.743, 7.035, 24.506], [1.491, 0.634, 24.934], [4.923, 1.696, 20.811], [5.033, 0.759, 18.866], [1.488, 3.076, 24.883], [6.425, 2.193, 18.878], [3.528, 9.561, 19.312], [4.988, 3.077, 24.887], [8.635, 5.632, 19.671], [3.241, 3.033, 22.927], [6.773, 9.373, 11.596], [6.658, 3.009, 20.663], [8.49, 5.887, 24.94], [8.743, 9.017, 13.503], [1.519, 4.268, 21.124], [0.147, 6.589, 19.893], [10.443, 1.607, 18.812], [10.242, 8.29, 22.926], [6.742, 8.288, 22.922], [6.743, 8.45, 20.791], [10.243, 7.037, 24.511], [4.992, 5.886, 24.928], [4.982, 9.412, 21.408], [10.243, 3.041, 22.926], [8.57, 4.238, 21.27], [3.243, 7.032, 24.502], [3.242, 8.285, 22.918], [10.244, 1.784, 24.507], [6.744, 0.316, 23.115], [6.743, 1.782, 24.511], [3.23, 2.765, 20.743], [8.476, 1.806, 20.652], [8.494, 0.634, 24.933], [1.492, 9.699, 23.405], [3.243, 1.782, 24.511], [10.108, 8.275, 20.837], [7.431, 7.562, 16.33], [8.492, 8.329, 24.879], [3.444, 8.264, 20.829], [4.992, 8.327, 24.876], [8.494, 3.076, 24.881], [4.992, 4.444, 23.408], [6.743, 5.563, 23.117], [8.493, 4.451, 23.411], [4.77, 1.236, 16.873], [3.055, 1.622, 18.951], [4.966, 4.232, 21.239], [1.494, 8.327, 24.877], [4.994, 9.698, 23.405], [6.595, 2.602, 14.972], [8.503, 0.303, 19.259], [1.494, 5.886, 24.935], [6.774, 4.783, 19.437], [6.737, 3.037, 22.93], [10.168, 9.59, 19.324], [0.081, 1.362, 14.854], [9.143, 0.733, 15.15], [8.393, 7.069, 21.029], [2.875, 6.852, 19.332], [3.297, 2.628, 16.192], [3.398, 4.248, 19.241], [1.449, 1.632, 20.959], [10.32, 2.576, 13.654], [6.202, 4.193, 15.0], [0.998, 2.013, 16.253], [9.522, 6.66, 12.815], [5.496, 9.196, 17.226], [8.039, 0.328, 17.436], [9.099, 4.649, 12.564], [9.007, 5.943, 17.73], [6.678, 0.54, 15.897], [9.257, 3.291, 16.812], [6.611, 10.12, 19.636], [1.227, 5.606, 13.958], [0.091, 2.985, 17.59], [3.248, 8.313, 17.385], [7.179, 8.784, 13.187], [6.239, 9.542, 14.328], [1.228, 0.16, 14.307]]}, "structure_after_r2SCAN": {"cell_angstrom": [10.5, 10.5, 30.0], "elements": "O O Si O Si Si Si O O O O Si O O O O O O O Si O Si O Si O Si Si O O Si O Si O O O O O Si O O Si O Si Si O O Si O O O O Si Si O O O Si O Si O O O O O O O O Si O Si Si O Hf O O Hf O Hf O O Hf O Hf O O O O O Hf Hf O O Hf O O O O Hf O O Hf O O O O O O O Hf Hf O O O O Hf O Hf O Hf Hf O O Hf Hf Hf O O Hf O O Hf O Hf O O O O Hf O Hf O O O O V O O O Y O O O V O Y O O O O Y O O O V Y V O O", "tags": "011100011011011010010101011011011011110001000101111110110001100010011101221111111222212112211211212112111122122121222221122211212222211122112121111111111111111111111111", "positions_angstrom": [[1.367, 3.552, 9.091], [1.254, 4.828, 11.432], [6.828, 4.946, 9.641], [2.494, 6.93, 12.026], [2.68, 0.043, 7.296], [1.785, 3.06, 7.595], [7.221, 2.867, 5.98], [4.966, 7.236, 12.794], [9.711, 7.808, 11.088], [1.906, 1.447, 7.528], [6.725, 1.202, 10.537], [3.68, 8.002, 12.2], [5.672, 4.278, 8.683], [10.404, 4.343, 19.19], [7.699, 5.156, 15.612], [3.459, 10.0, 8.642], [3.519, 2.355, 14.077], [0.466, 3.497, 6.67], [2.461, 7.602, 8.622], [3.728, 2.944, 12.601], [6.526, 1.433, 5.579], [1.55, 9.468, 13.324], [8.234, 2.994, 7.332], [7.541, 10.336, 10.504], [9.153, 5.465, 6.602], [6.447, 7.846, 17.436], [6.114, 6.136, 12.416], [6.089, 9.77, 6.813], [5.235, 2.676, 12.003], [6.758, 2.513, 11.451], [8.081, 5.749, 8.921], [10.271, 9.272, 10.812], [10.349, 2.707, 11.08], [5.876, 3.805, 6.193], [2.585, 2.589, 11.424], [0.903, 9.733, 11.894], [6.15, 5.916, 10.808], [1.298, 3.346, 10.716], [10.291, 7.312, 7.915], [7.688, 7.738, 7.39], [4.943, 3.433, 7.504], [8.016, 2.292, 12.484], [8.811, 6.591, 7.723], [9.366, 3.856, 6.45], [3.839, 0.305, 6.148], [3.936, 8.597, 10.752], [5.399, 0.698, 6.545], [3.528, 4.589, 12.742], [9.877, 6.622, 15.218], [1.976, 7.162, 16.257], [3.148, 9.143, 13.22], [1.012, 6.906, 15.05], [8.603, 6.353, 16.23], [5.242, 8.067, 8.603], [7.334, 3.703, 10.516], [5.209, 6.762, 17.557], [3.756, 8.474, 9.174], [8.5, 3.417, 5.06], [6.584, 8.789, 7.98], [4.98, 4.27, 15.919], [0.847, 8.154, 13.991], [1.533, 9.385, 7.0], [3.312, 3.668, 7.293], [7.314, 9.8, 9.029], [6.094, 4.818, 13.342], [0.505, 9.265, 9.392], [5.182, 1.82, 7.735], [9.428, 3.119, 12.382], [7.415, 6.962, 12.982], [2.201, 5.453, 12.574], [1.046, 8.33, 8.178], [9.116, 10.42, 10.817], [8.744, 9.991, 23.326], [5.246, 0.927, 24.853], [5.297, 7.244, 20.737], [1.792, 0.391, 19.144], [1.781, 9.455, 21.046], [5.221, 5.783, 19.404], [8.693, 9.803, 21.178], [1.656, 4.411, 17.426], [10.515, 3.022, 20.765], [10.492, 5.859, 23.044], [1.74, 4.74, 23.33], [3.494, 0.603, 23.041], [3.493, 5.85, 23.035], [7.201, 7.541, 18.877], [10.494, 0.608, 23.033], [2.067, 10.165, 17.382], [1.756, 5.518, 19.176], [6.994, 7.326, 24.426], [1.742, 0.925, 24.854], [5.192, 2.008, 20.666], [5.278, 0.894, 18.912], [1.74, 3.367, 24.804], [7.026, 2.088, 18.964], [3.768, 9.835, 19.236], [5.239, 3.369, 24.808], [8.838, 5.875, 19.582], [3.492, 3.325, 22.848], [6.829, 9.363, 11.605], [7.001, 3.213, 20.641], [8.741, 6.179, 24.86], [8.792, 9.092, 13.527], [1.775, 4.562, 21.037], [0.339, 6.866, 19.779], [10.657, 1.887, 18.776], [10.493, 8.582, 22.847], [6.993, 8.58, 22.843], [6.961, 8.589, 20.729], [10.494, 7.329, 24.432], [5.244, 6.177, 24.849], [5.228, 9.694, 21.316], [10.494, 3.332, 22.846], [8.794, 4.517, 21.195], [3.494, 7.324, 24.422], [3.494, 8.576, 22.839], [10.495, 2.075, 24.428], [6.995, 0.608, 23.036], [6.994, 2.073, 24.431], [3.472, 3.078, 20.647], [8.798, 2.025, 20.783], [8.745, 0.926, 24.854], [1.743, 9.99, 23.325], [3.494, 2.074, 24.432], [10.344, 8.56, 20.748], [7.561, 7.615, 16.258], [8.743, 8.621, 24.799], [3.668, 8.542, 20.763], [5.243, 8.618, 24.797], [8.746, 3.367, 24.801], [5.243, 4.736, 23.329], [6.994, 5.855, 23.038], [8.744, 4.742, 23.331], [5.147, 1.365, 16.963], [3.294, 1.91, 18.833], [5.233, 4.49, 21.18], [1.746, 8.619, 24.798], [5.245, 9.99, 23.325], [6.825, 2.615, 14.972], [8.612, 0.58, 19.216], [1.746, 6.178, 24.855], [7.013, 4.843, 19.326], [6.988, 3.328, 22.85], [10.412, 9.908, 19.297], [0.266, 1.495, 14.834], [9.332, 0.868, 15.123], [8.633, 7.323, 20.94], [3.046, 7.168, 19.277], [3.51, 2.602, 16.276], [3.643, 4.556, 19.179], [1.736, 1.916, 20.885], [10.46, 2.676, 13.614], [6.372, 4.188, 14.999], [1.166, 2.184, 16.233], [9.617, 6.659, 12.8], [5.659, 9.228, 17.137], [8.385, 0.235, 17.367], [9.14, 4.667, 12.524], [9.229, 6.112, 17.649], [6.958, 0.52, 15.908], [9.464, 3.514, 16.754], [6.821, 10.107, 19.448], [1.354, 5.681, 13.97], [0.303, 3.232, 17.542], [3.408, 8.497, 17.324], [7.242, 8.806, 13.207], [6.298, 9.599, 14.322], [1.358, 0.252, 14.266]]}, "run_times": ["melt and quench of 2 cells with the learned potential PET-MAD, 64 runs (168 atoms): 2,280 to 5,525 s each on 4 vCPUs (AMD EPYC, Intel Xeon).", "r²SCAN relaxation, 128 runs (168 atoms): 89 to 735 s each on 16 vCPUs (AMD EPYC, Intel Xeon).", "HSE06 single point, 4 runs (168 atoms): 454 to 712 s each on 16 vCPUs (AMD EPYC)."]}